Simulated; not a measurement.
{"formula": "Si3N4", "space_group": "P6_3/m", "property": "large polarons", "method": {"name": "r²SCAN, by Fröhlich's model and Feynman's solution of it, from the band masses, the Born charges and the vibrations at Γ", "program": "dft", "known_error": "In our tests on six simple semiconductors and halides, the electrons' coupling lay within 20% of the value that follows from measurements in five (listed by Devreese, arXiv:cond-mat/0004497) and was half of it in CuCl (whose measured phonon we took from memory), and holes, edges of d or f bands and compounds of Pb, Bi or Po weren't tested."}, "notes": ["Masses are in electron masses, at the polar phonons' energy from each band edge, and α is the Fröhlich coupling. The model leaves out short-range forces, which can trap a carrier whatever its α.", "Here k is in the reciprocal vectors of the cell that is given.", "The remaining notes are on the crystal's structure and ground state.", "The gap in r²SCAN is typically 20 to 30% too narrow, by our tests."], "values": {"electron_frohlich_coupling": 1.05, "electron_polaron_binding_meV": 129, "electron_polaron_mass_m_e": 0.67, "hole_frohlich_coupling": 1.36, "hole_polaron_binding_meV": 168, "hole_polaron_mass_m_e": 1.6, "mean_longitudinal_polar_phonon_meV": 122}, "structure": {"cell": {"a": 7.606, "c": 2.906}, "sites": [["Si", "6h", 0.1754, 0.406, 0.25], ["N", "2c", "1/3", "2/3", 0.25], ["N", "6h", 0.3303, 0.2991, 0.25]], "relaxed_in": "r²SCAN", "starting_structure": "a measured one from the Crystallography Open Database"}, "ground_state": {"method": "r²SCAN", "program": "dft", "energy_above_hull_meV_per_atom": 0, "magnetic_order": "none"}, "notes_on_the_results": {"notes": ["ε∞ is 4.00 and ε₀ is 7.70, and 1/ε∞ − 1/ε₀, as a mean over directions, is 0.120. The longitudinal polar modes that screen most lie between 57 and 142 meV.", "Electrons, at Γ: the conductivity mass is 0.52, and α uses ⟨√m⟩² = 0.66. Summed over the polar modes, α is 1.05, and with a mean phonon of 122 meV the length √(ħ/2mω) is 6.9 Å. The polaron is bound by 129 meV, and its mass is 0.67. With the band's anisotropy, the coupling adds to the polaron's mass, to first order, as α = 1.39 would in a round band. By direction and band, the masses run from about 0.22 to 1.5 or more, so one mass stands for them only roughly.", "Holes, at a point near k = (0, 0, 0.17): the conductivity mass is 1.2, and α uses ⟨√m⟩² = 1.1. Summed over the polar modes, α is 1.36, and with a mean phonon of 122 meV the length √(ħ/2mω) is 5.3 Å. That is only a few atomic spacings, so the model's values are rough. The polaron is bound by 168 meV, and its mass is 1.6.", "Each band within 0.12 eV of an edge is calculated out to 0.4 Å⁻¹ from it, and interpolated smoothly between the calculated directions. The conductivity mass is from the carriers' mean squared speed in those bands, by Boltzmann's weights. Their kT is set to two fifths of the phonons' energy, so that a parabolic band's current would be carried at that energy.", "For the coupling and the range of masses, a band is taken as a parabola in each direction, which understates α and the polaron's mass where it flattens further out. Where it doesn't reach the phonons' energy, the parabola is fitted where it comes nearest to that, and is rough. In the coupling, a split-off band counts by its Boltzmann factor at 300 K, or is left out if it's over 0.04 eV away and flat in some direction. A polaron's mass is the conductivity mass times the factor that Feynman's whole solution gives for the ellipsoid that best fits its band."]}, "run_times": {"this_property": ["r²SCAN DFPT Γ-point phonons, permittivity and Born charges with their ground state (14 atoms, 72 k-points, 128-point k-mesh for the field's response in a reduced basis): 61 s on 16 vCPUs (AMD EPYC).", "r²SCAN single point with band energies, 3 runs (14 atoms, 72 k-points): from 5 s (bands at 1 k-point) to 7 s (bands at 64 k-points) on 4 vCPUs, summing to 18 s.", "Together these used 17 vCPU-minutes."]}}